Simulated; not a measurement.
{"material": "TiN on CdSe(10-10)", "family": "semiconductors under one contact", "design": {"semiconductor": "CdSe", "face": "(10-10)", "contact": "TiN"}, "name": "TiN on CdSe(10-10)", "semiconductor": "CdSe", "semiconductor_face": "(10-10)", "contact": "TiN", "contact_structure": "rock salt", "contact_space_group": "Fm-3m", "spin": "none, so any magnetic order is left out", "terminating_element": null, "segregated_element": null, "method": "Periodic cells of alternating semiconductor and contact, each with two interfaces and its own orientation of the contact, which takes the strain. The learned potential PET-MAD chose each cell's endings and arrangement. Our DFT code then relaxed all but the semiconductor's middle in r²SCAN (PAW, 480 eV). A barrier joins r²SCAN's Fermi level to the bulk's HSE06 band edges through the electrostatic potential in that middle, with spin–orbit coupling in the valence edge. It and the interface energy are means of the cell's two interfaces. The interface energy is against the bulk semiconductor and the strained contact, whose strain energy is the learned potential's, at the chemical potentials given, which are in the middle of any range that is left free, and against the pure element for any added atoms. That with no reservoir has each cell at the potentials that favour it least, of those that the two crystals allow. A relaxation has settled once its forces are under 0.12 eV/Å and the next step promises under 0.03 eV, or once they are under 0.35 eV/Å and two steps have gained under 0.03 eV.", "check_against_measurements": {"summary": "The calculated electron barriers were compared with 84 published values, for cleanly laid metals and a few silicides on 16 semiconductors, and their difference between two semiconductors under one contact was 0.42 eV off (root mean square), or 0.38 eV without two partly finished cases. Diamond, SiC, GaN and ZnO were then set aside, as their barriers had been 0.6 to 1.2 eV off in separate checks of changing the contact, and on the other eleven it was 0.30 eV off, against 0.58 eV for predicting none, with barriers that were 0.16 eV too low on average, and nearly 0.4 eV on ZnS, ZnTe and CdTe. The difference between two contacts on one III–V crystal was worse than predicting none, and so was that between two nitrides or other such compounds on Si or Ge. On Ge, counting a later comparison, six of the seven contacts that were calculated under 0.35 eV measure 0.49 to 0.60. The ordered alloys, InAs, GaSb, AlSb, AlP, BP, BAs, BeTe, CdSe, the polar faces of CdS, compound contacts on any of these but Si and Ge, hole barriers, interface energies and the effect of changing the face are unchecked.", "properties": {"electron barrier": {"bar": "missed, with an error in a change of 0.42 eV, against a bar of 0.40 and 1.50 for predicting no change, once two partly finished cases are counted", "least_change_taken_as_resolved": "0.45 eV"}}, "failed": {"a barrier's change between two contacts on one III–V crystal": "an error in a change of 0.22 eV, against a bar of 0.40 and 0.17 for predicting no change", "a barrier's change between two nitrides or other such compounds on Si or Ge": "an error in a change of 0.36 eV, against a bar of 0.40 and 0.26 for predicting no change"}}, "notes": ["every interface is clean and at 0 K; the search lets the outer 3 to 4 Å of each crystal mix, which for a reactive metal can take up most or all of the contact, as that may be only 11 Å thick", "the search is short and can miss the lowest arrangement, and the barriers have no image lowering or band bending", "the k-mesh is shifted to leave out the zone's centre, so states at a band's very edge aren't sampled; a negative barrier means that the Fermi level lies in the band, and its size is rough", "VASP supplied the band edges' small steps from the k-mesh to the true extrema, and the spin–orbit shift"], "caution": "Some of these results are doubtful; see the notes after them.", "electron_barrier_eV": -0.11, "hole_barrier_eV": 1.53, "hse06_band_gap_eV": 1.41, "interface_energy_J_per_m2": 1.4, "interface_energy_with_no_reservoir_J_per_m2": 1.97, "values_are": "means over the cells", "cells_without_a_result": 0, "barrier_standard_error_eV": 0.17, "barrier_standard_error_is": "from the difference between a cell's two interfaces", "chemical_potentials_against_the_elements_eV": {"Cd": -0.76, "Se": -0.76, "Ti": -1.95, "N": -1.95}, "cells": [{"contact_face": "(100)", "contact_strains_percent": [5.9, -2.6], "area_angstrom2": 92.4, "formula": "Cd39N68Se42Ti70", "electron_barrier_eV": -0.26, "hole_barrier_eV": 1.67, "interface_energy_J_per_m2": 1.4, "rough_electron_barriers_at_the_semiconductors_upper_and_lower_faces_from_the_field_in_its_middle_eV": [0.08, -0.6], "k_mesh": [4, 2, 1], "largest_force_eV_per_angstrom": 0.078, "relaxation_settled": true, "thickest_mixed_layer_angstrom": 0.0, "contact_atoms": 138, "contact_atoms_over_3.6_angstrom_from_the_semiconductors": 102, "structure_from_the_learned_potential": {"lattice_angstrom": [[0.0, 7.089, 0.0], [-13.038, 0.0, 0.0], [4.074, 2.292, 40.914]], "species": ["Ti", "N", "N", "N", "N", "N", "N", "N", "N", "N", "Ti", "Ti", "Ti", "N", "Ti", "Ti", "Ti", "Ti", "Ti", "Ti", "Ti", "Ti", "Ti", "Ti", "Ti", "Ti", "Ti", "Ti", "Ti", "Ti", "N", "N", "N", "N", "N", "N", "N", "N", "N", "Se", "Se", "Se", "Cd", "Cd", "Se", "Se", "Se", "Cd", "Cd", "Cd", "Cd", "Cd", "Se", "Se", "Cd", "Se", "Cd", "Se", "Cd", "Se", "Cd", "Se", "Cd", "Se", "Cd", "Se", "Cd", "Se", "Cd", "Se", "Cd", "Se", "Cd", "Se", "Cd", "Se", "Cd", "Se", "Cd", "Se", "Cd", "Se", "Cd", "Se", "Cd", "Se", "Cd", "Se", "Cd", "Se", "Cd", "Se", "Cd", "Se", "Cd", "Se", "Cd", "Se", "Cd", "Se", "Cd", "Se", "Cd", "Se", "Se", "Se", "Se", "Cd", "Cd", "Cd", "Cd", "Cd", "Cd", "Se", "Se", "Cd", "Se", "Se", "Se", "Se", "Ti", "N", "N", "N", "N", "N", "Ti", "N", "N", "N", "Ti", "Ti", "Ti", "N", "Ti", "Ti", "Ti", "Ti", "Ti", "Ti", "Ti", "Ti", "N", "Ti", "Ti", "Ti", "N", "Ti", "Ti", "N", "N", "Ti", "N", "N", "N", "N", "N", "N", "Ti", "N", "N", "N", "N", "N", "N", "N", "N", "N", "N", "Ti", "Ti", "Ti", "Ti", "Ti", "Ti", "Ti", "Ti", "Ti", "Ti", "N", "N", "N", "N", "N", "N", "N", "N", "N", "N", "Ti", "Ti", "Ti", "Ti", "Ti", "Ti", "Ti", "Ti", "Ti", "Ti", "N", "N", "N", "N", "N", "N", "N", "N", "N", "N", "Ti", "Ti", "Ti", "Ti", "Ti", "Ti", "Ti", "Ti", "Ti", "Ti"], "cartesian_positions_angstrom": [[-12.938, 4.201, -16.539], [-9.678, 0.64, -16.442], [-5.758, 6.329, -16.436], [-3.152, 0.669, -16.434], [-7.075, 2.063, -16.436], [-4.458, 3.492, -16.419], [-8.376, 4.904, -16.421], [-0.556, 2.063, -16.418], [-12.275, 6.333, -16.418], [-10.991, 3.477, -16.416], [-9.023, 2.814, -16.467], [-11.638, 1.403, -16.454], [-3.806, 5.592, -16.456], [-1.843, 4.917, -16.405], [-7.726, 6.994, -16.452], [-5.109, 1.398, -16.45], [-1.199, 6.989, -16.442], [-6.42, 4.197, -16.437], [-10.358, 5.549, -16.421], [-2.477, 2.849, -16.415], [-9.666, 0.635, -14.472], [-5.76, 6.351, -14.464], [-3.163, 0.69, -14.457], [-7.078, 2.041, -14.456], [-10.904, 3.399, -14.4], [-0.592, 1.953, -14.391], [-12.229, 6.443, -14.388], [-1.931, 4.989, -14.383], [-4.473, 3.469, -14.363], [-8.369, 4.91, -14.36], [-9.034, 2.727, -14.362], [-6.418, 4.199, -14.345], [-3.794, 5.676, -14.349], [-10.326, 5.633, -14.338], [-2.504, 2.769, -14.322], [-11.616, 1.328, -14.325], [-1.207, -0.023, -14.308], [-5.117, 1.368, -14.298], [-7.714, -0.052, -14.29], [-12.905, 4.152, -12.802], [-4.36, 4.064, -11.68], [-8.631, 4.428, -11.68], [-4.227, 6.634, -11.236], [-8.744, 6.94, -11.103], [-1.894, 0.577, -10.882], [-11.114, 0.769, -10.888], [-6.423, 0.834, -10.588], [-10.821, 3.346, -10.616], [-6.554, 3.505, -10.353], [-2.394, 3.031, -10.326], [-10.943, 0.031, -8.312], [-2.098, -0.028, -8.267], [-10.912, 4.421, -8.231], [-2.136, 4.373, -8.137], [-6.52, 0.007, -8.007], [-6.524, 4.426, -7.943], [-8.79, 3.518, -6.861], [-8.778, 0.856, -6.953], [-4.292, 3.49, -6.83], [-4.26, 0.838, -6.944], [-13.0, 3.508, -6.853], [-13.038, 0.853, -6.929], [-4.346, 7.088, -4.391], [-4.346, 4.424, -4.391], [-13.038, 7.088, -4.391], [-13.038, 4.424, -4.391], [-8.692, 7.088, -4.391], [-8.692, 4.424, -4.391], [-6.519, 3.544, -3.136], [-6.519, 0.879, -3.136], [-2.173, 3.544, -3.136], [-2.173, 0.879, -3.136], [-10.865, 3.544, -3.136], [-10.865, 0.879, -3.136], [-2.173, 7.088, -0.627], [-2.173, 4.424, -0.627], [-10.865, 7.088, -0.627], [-10.865, 4.424, -0.627], [-6.519, 7.088, -0.627], [-6.519, 4.424, -0.627], [-4.346, 3.544, 0.627], [-4.346, 0.879, 0.627], [-13.038, 3.544, 0.627], [-13.038, 0.879, 0.627], [-8.692, 3.544, 0.627], [-8.692, 0.879, 0.627], [-13.038, 7.088, 3.136], [-13.038, 4.424, 3.136], [-8.692, 7.088, 3.136], [-8.692, 4.424, 3.136], [-4.346, 7.088, 3.136], [-4.346, 4.424, 3.136], [-2.173, 3.544, 4.391], [-2.173, 0.879, 4.391], [-10.865, 3.544, 4.391], [-10.865, 0.879, 4.391], [-6.519, 3.544, 4.391], [-6.519, 0.879, 4.391], [-10.81, 7.044, 6.856], [-10.724, 4.388, 6.939], [-6.545, 6.973, 6.837], [-6.674, 4.34, 6.963], [-2.219, 7.019, 6.854], [-2.194, 4.365, 6.961], [-0.002, 0.89, 7.91], [-8.65, 0.862, 8.113], [-4.407, 0.88, 8.062], [-12.922, 3.554, 8.111], [-4.471, 3.579, 8.155], [-8.758, 3.5, 8.592], [-9.061, 6.583, 10.286], [-12.918, 6.93, 10.305], [-4.205, 6.906, 10.407], [-12.709, 4.348, 10.656], [-4.523, 4.343, 10.744], [-2.081, 3.601, 10.721], [-8.477, 4.283, 11.112], [-2.047, 1.039, 11.347], [-10.839, 0.933, 11.432], [-6.228, 0.79, 12.478], [-10.856, 0.056, 13.863], [-11.477, 5.081, 13.891], [-1.047, 3.642, 13.914], [-8.879, 6.492, 13.922], [-4.945, 5.042, 13.939], [-7.552, 3.656, 13.953], [-1.696, 1.525, 13.94], [-3.65, 2.256, 13.96], [-12.802, 0.799, 13.964], [-2.356, 6.414, 13.976], [-9.519, 4.391, 13.932], [-6.965, 5.646, 13.957], [-8.314, 1.628, 13.968], [-10.147, 2.318, 13.984], [-5.542, 3.069, 13.982], [-4.218, 0.01, 14.0], [-12.112, 2.989, 14.007], [-0.411, 5.734, 14.044], [-2.99, 4.339, 14.072], [-8.856, 6.54, 15.996], [-12.776, 0.82, 16.025], [-3.679, 2.164, 16.028], [-8.208, 1.533, 15.988], [-1.043, 3.604, 16.046], [-11.458, 5.08, 16.037], [-7.571, 3.623, 16.042], [-10.823, 0.115, 15.994], [-10.168, 2.236, 16.052], [-4.968, 5.107, 16.052], [-6.923, 5.774, 16.001], [-4.317, 0.093, 16.012], [-2.348, 6.509, 16.067], [-9.511, 4.384, 16.002], [-12.119, 2.945, 16.014], [-5.601, 2.949, 16.014], [-1.699, 1.514, 16.018], [-0.391, 5.765, 16.026], [-3.002, 4.343, 16.044], [-6.266, 0.813, 16.133], [-11.471, 5.075, 18.154], [-10.172, 2.236, 18.16], [-8.867, 6.492, 18.145], [-1.042, 3.646, 18.16], [-12.774, 0.816, 18.156], [-4.958, 5.064, 18.159], [-3.652, 2.231, 18.154], [-2.344, 6.483, 18.168], [-7.563, 3.657, 18.155], [-6.262, 0.814, 18.152], [-1.696, 1.522, 18.13], [-0.389, 5.777, 18.124], [-12.124, 2.949, 18.122], [-4.299, 0.101, 18.12], [-2.994, 4.362, 18.135], [-8.224, 1.534, 18.114], [-6.915, 5.788, 18.114], [-5.612, 2.931, 18.125], [-10.822, 0.106, 18.127], [-9.524, 4.365, 18.124], [-12.122, 2.946, 20.255], [-10.819, 0.11, 20.256], [-9.516, 4.363, 20.254], [-1.693, 1.524, 20.256], [-0.388, 5.779, 20.256], [-5.607, 2.942, 20.252], [-4.302, 0.106, 20.254], [-2.998, 4.359, 20.257], [-8.213, 1.526, 20.253], [-6.91, 5.778, 20.251], [-2.348, 6.483, 20.255], [-1.041, 3.653, 20.256], [-12.774, 0.821, 20.255], [-4.96, 5.061, 20.254], [-3.65, 2.239, 20.256], [-8.868, 6.485, 20.261], [-7.564, 3.652, 20.251], [-6.258, 0.824, 20.24], [-11.473, 5.07, 20.25], [-10.167, 2.243, 20.251], [-12.776, 0.82, 22.349], [-11.469, 5.075, 22.36], [-10.166, 2.24, 22.355], [-2.344, 6.489, 22.351], [-1.038, 3.656, 22.35], [-6.258, 0.815, 22.354], [-4.951, 5.069, 22.342], [-3.65, 2.231, 22.349], [-8.864, 6.49, 22.351], [-7.561, 3.649, 22.35], [-2.996, 4.363, 22.386], [-1.694, 1.528, 22.387], [-0.388, 5.781, 22.39], [-5.601, 2.946, 22.377], [-4.303, 0.109, 22.388], [-9.516, 4.373, 22.39], [-8.214, 1.521, 22.391], [-6.904, 5.775, 22.39], [-12.128, 2.944, 22.384], [-10.827, 0.118, 22.395]]}, "structure_relaxed_in_r2scan": {"lattice_angstrom": [[0.0, 7.089, 0.0], [-13.038, 0.0, 0.0], [4.075, 2.279, 40.874]], "species": ["Ti", "N", "N", "N", "N", "N", "N", "N", "N", "N", "Ti", "Ti", "Ti", "N", "Ti", "Ti", "Ti", "Ti", "Ti", "Ti", "Ti", "Ti", "Ti", "Ti", "Ti", "Ti", "Ti", "Ti", "Ti", "Ti", "N", "N", "N", "N", "N", "N", "N", "N", "N", "Se", "Se", "Se", "Cd", "Cd", "Se", "Se", "Se", "Cd", "Cd", "Cd", "Cd", "Cd", "Se", "Se", "Cd", "Se", "Cd", "Se", "Cd", "Se", "Cd", "Se", "Cd", "Se", "Cd", "Se", "Cd", "Se", "Cd", "Se", "Cd", "Se", "Cd", "Se", "Cd", "Se", "Cd", "Se", "Cd", "Se", "Cd", "Se", "Cd", "Se", "Cd", "Se", "Cd", "Se", "Cd", "Se", "Cd", "Se", "Cd", "Se", "Cd", "Se", "Cd", "Se", "Cd", "Se", "Cd", "Se", "Cd", "Se", "Se", "Se", "Se", "Cd", "Cd", "Cd", "Cd", "Cd", "Cd", "Se", "Se", "Cd", "Se", "Se", "Se", "Se", "Ti", "N", "N", "N", "N", "N", "Ti", "N", "N", "N", "Ti", "Ti", "Ti", "N", "Ti", "Ti", "Ti", "Ti", "Ti", "Ti", "Ti", "Ti", "N", "Ti", "Ti", "Ti", "N", "Ti", "Ti", "N", "N", "Ti", "N", "N", "N", "N", "N", "N", "Ti", "N", "N", "N", "N", "N", "N", "N", "N", "N", "N", "Ti", "Ti", "Ti", "Ti", "Ti", "Ti", "Ti", "Ti", "Ti", "Ti", "N", "N", "N", "N", "N", "N", "N", "N", "N", "N", "Ti", "Ti", "Ti", "Ti", "Ti", "Ti", "Ti", "Ti", "Ti", "Ti", "N", "N", "N", "N", "N", "N", "N", "N", "N", "N", "Ti", "Ti", "Ti", "Ti", "Ti", "Ti", "Ti", "Ti", "Ti", "Ti"], "cartesian_positions_angstrom": [[-12.945, 4.2, -16.523], [-9.687, 0.644, -16.409], [-5.77, 6.351, -16.402], [-3.166, 0.676, -16.397], [-7.081, 2.063, -16.399], [-4.465, 3.492, -16.394], [-8.387, 4.915, -16.393], [-0.565, 2.059, -16.38], [-12.29, 6.349, -16.38], [-11.003, 3.477, -16.384], [-9.018, 2.864, -16.451], [-11.636, 1.415, -16.457], [-3.832, 5.563, -16.434], [-1.849, 4.928, -16.375], [-7.755, 6.957, -16.432], [-5.1, 1.43, -16.443], [-1.222, 6.981, -16.447], [-6.422, 4.214, -16.431], [-10.381, 5.53, -16.417], [-2.47, 2.884, -16.423], [-9.681, 0.633, -14.445], [-5.771, 6.378, -14.432], [-3.163, 0.71, -14.429], [-7.089, 2.049, -14.436], [-10.929, 3.364, -14.371], [-0.612, 1.935, -14.369], [-12.23, 6.469, -14.378], [-1.942, 5.034, -14.362], [-4.491, 3.446, -14.33], [-8.379, 4.934, -14.338], [-9.054, 2.72, -14.357], [-6.432, 4.193, -14.333], [-3.8, 5.678, -14.345], [-10.356, 5.627, -14.32], [-2.505, 2.778, -14.314], [-11.638, 1.342, -14.313], [-1.209, -0.036, -14.286], [-5.131, 1.385, -14.278], [-7.731, -0.05, -14.248], [-12.926, 4.096, -12.687], [-4.343, 4.087, -11.672], [-8.651, 4.418, -11.66], [-4.186, 6.703, -11.443], [-8.691, 6.957, -11.192], [-1.851, 0.584, -10.855], [-11.065, 0.776, -10.885], [-6.381, 0.827, -10.562], [-10.944, 3.408, -10.716], [-6.55, 3.502, -10.385], [-2.257, 3.099, -10.469], [-10.927, 0.022, -8.332], [-2.098, -0.035, -8.281], [-10.918, 4.413, -8.247], [-2.117, 4.362, -8.173], [-6.51, -0.004, -8.005], [-6.52, 4.417, -7.941], [-8.796, 3.522, -6.886], [-8.771, 0.854, -6.937], [-4.272, 3.494, -6.86], [-4.249, 0.834, -6.926], [-13.0, 3.506, -6.869], [-13.025, 0.845, -6.923], [-4.346, 7.088, -4.391], [-4.346, 4.424, -4.391], [-13.038, 7.088, -4.391], [-13.038, 4.424, -4.391], [-8.692, 7.088, -4.391], [-8.692, 4.424, -4.391], [-6.519, 3.544, -3.136], [-6.519, 0.879, -3.136], [-2.173, 3.544, -3.136], [-2.173, 0.879, -3.136], [-10.865, 3.544, -3.136], [-10.865, 0.879, -3.136], [-2.173, 7.088, -0.627], [-2.173, 4.424, -0.627], [-10.865, 7.088, -0.627], [-10.865, 4.424, -0.627], [-6.519, 7.088, -0.627], [-6.519, 4.424, -0.627], [-4.346, 3.544, 0.627], [-4.346, 0.879, 0.627], [-13.038, 3.544, 0.627], [-13.038, 0.879, 0.627], [-8.692, 3.544, 0.627], [-8.692, 0.879, 0.627], [-13.038, 7.088, 3.136], [-13.038, 4.424, 3.136], [-8.692, 7.088, 3.136], [-8.692, 4.424, 3.136], [-4.346, 7.088, 3.136], [-4.346, 4.424, 3.136], [-2.173, 3.544, 4.391], [-2.173, 0.879, 4.391], [-10.865, 3.544, 4.391], [-10.865, 0.879, 4.391], [-6.519, 3.544, 4.391], [-6.519, 0.879, 4.391], [-10.798, 7.048, 6.872], [-10.708, 4.394, 6.922], [-6.541, 6.986, 6.859], [-6.639, 4.349, 6.95], [-2.217, 7.034, 6.88], [-2.182, 4.376, 6.943], [0.01, 0.908, 7.904], [-8.642, 0.881, 8.117], [-4.403, 0.887, 8.078], [-12.911, 3.574, 8.115], [-4.443, 3.584, 8.183], [-8.719, 3.528, 8.591], [-9.056, 6.618, 10.325], [-12.905, 6.961, 10.33], [-4.28, 6.949, 10.482], [-12.685, 4.367, 10.652], [-4.495, 4.349, 10.765], [-2.051, 3.603, 10.758], [-8.45, 4.306, 11.1], [-2.055, 1.034, 11.35], [-10.834, 0.978, 11.457], [-6.222, 0.783, 12.466], [-10.875, 0.008, 13.868], [-11.483, 5.09, 13.892], [-1.052, 3.628, 13.906], [-8.876, 6.485, 13.936], [-4.959, 5.051, 13.943], [-7.55, 3.642, 13.963], [-1.673, 1.579, 13.929], [-3.66, 2.257, 13.986], [-12.808, 0.798, 13.979], [-2.362, 6.386, 13.986], [-9.52, 4.41, 13.938], [-6.977, 5.624, 13.961], [-8.315, 1.689, 13.967], [-10.148, 2.35, 14.006], [-5.537, 3.078, 13.979], [-4.218, -0.044, 13.993], [-12.091, 3.02, 14.003], [-0.433, 5.7, 14.04], [-3.007, 4.319, 14.064], [-8.851, 6.56, 16.014], [-12.775, 0.814, 16.036], [-3.691, 2.139, 16.057], [-8.203, 1.537, 15.976], [-1.067, 3.572, 16.055], [-11.441, 5.12, 16.052], [-7.589, 3.635, 16.065], [-10.824, 0.105, 15.981], [-10.184, 2.175, 16.05], [-4.953, 5.106, 16.068], [-6.921, 5.769, 15.984], [-4.322, 0.085, 16.0], [-2.337, 6.558, 16.068], [-9.518, 4.387, 15.996], [-12.128, 2.955, 16.002], [-5.61, 2.952, 15.996], [-1.7, 1.519, 16.008], [-0.397, 5.751, 16.018], [-3.002, 4.338, 16.034], [-6.265, 0.814, 16.147], [-11.478, 5.072, 18.152], [-10.177, 2.238, 18.152], [-8.873, 6.494, 18.143], [-1.044, 3.643, 18.159], [-12.778, 0.811, 18.146], [-4.96, 5.067, 18.164], [-3.652, 2.224, 18.149], [-2.346, 6.479, 18.157], [-7.568, 3.65, 18.158], [-6.265, 0.812, 18.14], [-1.691, 1.528, 18.139], [-0.392, 5.764, 18.116], [-12.123, 2.957, 18.126], [-4.306, 0.079, 18.114], [-2.994, 4.359, 18.144], [-8.228, 1.538, 18.108], [-6.922, 5.768, 18.109], [-5.606, 2.952, 18.139], [-10.837, 0.079, 18.126], [-9.523, 4.38, 18.131], [-12.124, 2.946, 20.242], [-10.825, 0.104, 20.25], [-9.524, 4.362, 20.24], [-1.695, 1.519, 20.259], [-0.396, 5.773, 20.24], [-5.61, 2.939, 20.252], [-4.305, 0.099, 20.247], [-3.006, 4.352, 20.248], [-8.218, 1.526, 20.242], [-6.917, 5.768, 20.244], [-2.359, 6.465, 20.254], [-1.049, 3.638, 20.248], [-12.769, 0.84, 20.232], [-4.975, 5.041, 20.244], [-3.644, 2.254, 20.236], [-8.868, 6.492, 20.259], [-7.575, 3.637, 20.238], [-6.255, 0.828, 20.222], [-11.481, 5.046, 20.247], [-10.165, 2.235, 20.246], [-12.782, 0.814, 22.341], [-11.48, 5.073, 22.342], [-10.176, 2.232, 22.334], [-2.349, 6.485, 22.339], [-1.044, 3.655, 22.336], [-6.259, 0.805, 22.333], [-4.956, 5.064, 22.333], [-3.655, 2.224, 22.337], [-8.869, 6.488, 22.343], [-7.566, 3.645, 22.33], [-3.0, 4.345, 22.358], [-1.7, 1.529, 22.372], [-0.396, 5.763, 22.366], [-5.607, 2.919, 22.354], [-4.3, 0.126, 22.38], [-9.526, 4.352, 22.361], [-8.215, 1.524, 22.383], [-6.913, 5.762, 22.369], [-12.134, 2.945, 22.352], [-10.827, 0.12, 22.374]]}}, {"contact_face": "(100)", "contact_strains_percent": [6.0, -2.7], "area_angstrom2": 92.4, "formula": "Cd38N68Se42Ti70", "electron_barrier_eV": 0.04, "hole_barrier_eV": 1.38, "interface_energy_J_per_m2": 1.39, "rough_electron_barriers_at_the_semiconductors_upper_and_lower_faces_from_the_field_in_its_middle_eV": [0.09, -0.01], "k_mesh": [4, 2, 1], "largest_force_eV_per_angstrom": 0.114, "relaxation_settled": true, "thickest_mixed_layer_angstrom": 0.0, "contact_atoms": 138, "contact_atoms_over_3.6_angstrom_from_the_semiconductors": 102, "structure_from_the_learned_potential": {"lattice_angstrom": [[4.346, 7.089, 0.0], [-8.692, 7.089, 0.0], [2.044, -3.613, 40.46]], "species": ["Ti", "N", "N", "Ti", "N", "N", "N", "N", "N", "Ti", "N", "N", "Ti", "Ti", "Ti", "N", "Ti", "Ti", "Ti", "Ti", "Ti", "Ti", "Ti", "Ti", "Ti", "Ti", "N", "Ti", "N", "N", "N", "N", "Ti", "N", "N", "N", "N", "Ti", "Ti", "Se", "Se", "Se", "Se", "Se", "Cd", "Se", "Cd", "Cd", "Cd", "Cd", "Cd", "Cd", "Se", "Se", "Se", "Cd", "Se", "Cd", "Se", "Cd", "Se", "Cd", "Se", "Cd", "Se", "Cd", "Se", "Cd", "Se", "Cd", "Se", "Cd", "Se", "Cd", "Se", "Cd", "Se", "Cd", "Se", "Cd", "Se", "Cd", "Se", "Cd", "Se", "Cd", "Se", "Cd", "Se", "Cd", "Se", "Cd", "Se", "Cd", "Se", "Cd", "Se", "Cd", "Se", "Cd", "Se", "Cd", "Se", "Se", "Se", "Se", "Cd", "Cd", "Cd", "Cd", "Cd", "Cd", "Se", "Se", "Cd", "Se", "Se", "Se", "Se", "Ti", "N", "N", "N", "N", "Ti", "N", "N", "N", "N", "N", "Ti", "Ti", "Ti", "Ti", "Ti", "Ti", "Ti", "Ti", "Ti", "Ti", "Ti", "Ti", "Ti", "Ti", "Ti", "Ti", "N", "N", "N", "N", "N", "N", "N", "N", "N", "Ti", "N", "Ti", "N", "N", "N", "N", "N", "N", "N", "N", "N", "N", "Ti", "Ti", "Ti", "Ti", "Ti", "Ti", "Ti", "Ti", "Ti", "Ti", "N", "N", "N", "N", "N", "N", "N", "N", "N", "N", "Ti", "Ti", "Ti", "Ti", "Ti", "Ti", "Ti", "Ti", "Ti", "Ti", "N", "N", "N", "N", "N", "N", "N", "N", "N", "N", "Ti", "Ti", "Ti", "Ti", "Ti", "Ti", "Ti", "Ti", "Ti", "Ti"], "cartesian_positions_angstrom": [[-4.21, 4.414, -16.083], [-0.065, 6.892, -15.986], [-4.004, 9.018, -15.954], [-2.045, 7.957, -16.016], [-0.95, 9.734, -15.956], [-2.24, 3.344, -15.954], [0.784, 4.065, -15.945], [-3.127, 6.178, -15.954], [2.967, 7.603, -15.941], [-1.201, 5.119, -15.996], [-4.845, 11.846, -15.932], [-6.175, 5.475, -15.931], [1.927, 5.795, -15.976], [-3.782, 13.631, -15.965], [0.991, 8.707, -15.972], [-7.023, 8.311, -15.911], [-2.889, 10.797, -15.961], [-0.255, 2.276, -15.966], [-5.977, 10.101, -15.949], [-5.07, 7.21, -15.949], [-0.051, 6.88, -14.027], [-4.012, 9.013, -13.967], [-1.002, 9.648, -13.948], [-2.131, 3.29, -13.937], [-3.042, 6.258, -13.929], [2.943, 7.587, -13.913], [-1.179, 5.144, -13.935], [-6.298, 5.539, -13.898], [-2.021, 7.954, -13.908], [-3.763, 13.637, -13.882], [1.878, 5.84, -13.879], [1.014, 8.649, -13.886], [0.755, 4.1, -13.861], [-2.893, 10.763, -13.875], [-5.062, 7.232, -13.875], [-5.943, 10.082, -13.845], [-0.303, 2.287, -13.843], [-7.014, 8.328, -13.799], [-4.836, 11.82, -13.799], [-4.152, 4.367, -12.39], [0.206, 4.57, -11.288], [-4.399, 11.975, -11.257], [-6.562, 7.996, -11.044], [2.439, 7.969, -10.784], [0.022, 7.17, -10.684], [-2.464, 7.748, -10.679], [-1.983, 3.433, -10.395], [-6.315, 10.442, -10.329], [-2.693, 10.291, -10.337], [-6.601, 7.093, -8.565], [2.342, 7.039, -8.208], [-2.32, 7.105, -8.068], [-2.117, 11.51, -8.111], [-2.232, 4.423, -8.028], [2.198, 4.418, -7.925], [-0.024, 10.502, -6.832], [0.021, 7.863, -6.998], [-4.275, 10.586, -6.844], [-4.519, 7.94, -6.945], [-0.026, 3.502, -6.86], [0.097, 0.854, -6.942], [0.0, 7.088, -4.391], [0.0, 4.424, -4.391], [-4.346, 7.088, -4.391], [-4.346, 4.424, -4.391], [-4.346, 14.177, -4.391], [-4.346, 11.513, -4.391], [-2.173, 3.544, -3.136], [2.173, 7.968, -3.136], [-2.173, 10.633, -3.136], [-2.173, 7.968, -3.136], [-6.519, 10.633, -3.136], [-6.519, 7.968, -3.136], [2.173, 7.088, -0.627], [2.173, 4.424, -0.627], [-2.173, 7.088, -0.627], [-2.173, 4.424, -0.627], [-6.519, 7.088, -0.627], [-2.173, 11.513, -0.627], [0.0, 3.544, 0.627], [0.0, 0.879, 0.627], [0.0, 10.633, 0.627], [0.0, 7.968, 0.627], [-4.346, 10.633, 0.627], [-4.346, 7.968, 0.627], [-4.346, 14.177, 3.136], [-4.346, 11.513, 3.136], [0.0, 7.088, 3.136], [0.0, 4.424, 3.136], [-4.346, 7.088, 3.136], [-4.346, 4.424, 3.136], [-6.519, 10.633, 4.391], [-6.519, 7.968, 4.391], [-2.173, 3.544, 4.391], [2.173, 7.968, 4.391], [-2.173, 10.633, 4.391], [-2.173, 7.968, 4.391], [-6.595, 7.007, 6.84], [-2.186, 11.439, 6.985], [2.164, 7.014, 6.861], [2.123, 4.374, 6.935], [-2.095, 7.01, 6.838], [-2.062, 4.363, 6.956], [-4.347, 7.938, 7.864], [-0.041, 0.896, 8.082], [0.031, 7.965, 8.121], [-4.255, 3.578, 8.184], [-4.437, 10.576, 8.209], [0.061, 3.574, 8.48], [-4.418, 6.874, 10.244], [-0.368, 6.644, 10.33], [-8.298, 6.801, 10.344], [-4.093, 4.332, 10.789], [-4.573, 11.432, 10.797], [-2.152, 10.644, 10.854], [0.111, 4.264, 10.993], [-2.319, 8.077, 11.341], [-6.366, 8.113, 11.412], [2.193, 7.88, 12.544], [-5.876, 7.554, 13.9], [-3.908, 6.466, 13.931], [-6.955, 5.757, 13.933], [-1.721, 10.028, 13.931], [-3.049, 3.644, 13.957], [-2.79, 8.213, 13.937], [3.065, 5.04, 13.958], [-4.758, 9.314, 13.955], [-0.858, 7.152, 13.976], [0.852, 1.533, 13.996], [0.0, 4.345, 14.018], [1.015, 6.026, 14.004], [0.099, 9.012, 14.001], [-1.003, 2.657, 14.0], [-4.428, 13.858, 14.004], [-4.958, 4.713, 14.016], [-3.723, 11.068, 14.024], [2.0, 3.264, 14.031], [-1.987, 5.41, 14.055], [-3.022, 3.595, 16.045], [3.02, 5.087, 16.041], [-3.936, 6.5, 16.05], [-1.749, 10.011, 16.048], [-6.924, 5.766, 16.048], [-0.84, 7.177, 16.054], [-4.747, 9.273, 16.052], [0.848, 1.511, 16.06], [0.215, 8.95, 16.023], [1.093, 6.121, 16.026], [-5.871, 7.541, 16.018], [-1.086, 2.564, 16.028], [4.143, 6.822, 16.021], [-4.986, 4.698, 16.026], [-2.807, 8.235, 16.028], [-3.693, 11.08, 16.027], [1.976, 3.276, 16.036], [0.009, 4.338, 16.099], [-1.963, 5.406, 16.045], [2.178, 7.887, 16.155], [0.882, 1.505, 18.174], [3.056, 5.051, 18.166], [0.006, 4.342, 18.189], [2.178, 7.886, 18.172], [-0.866, 7.178, 18.176], [-3.903, 6.467, 18.172], [-3.041, 3.633, 18.17], [-1.729, 10.012, 18.171], [-4.774, 9.307, 18.171], [-6.947, 5.763, 18.17], [-1.957, 5.406, 18.148], [0.216, 8.953, 18.135], [-2.838, 8.249, 18.14], [-5.007, 4.708, 18.135], [-3.671, 11.069, 18.135], [1.966, 3.281, 18.146], [-5.84, 7.524, 18.142], [4.138, 6.821, 18.133], [1.092, 6.105, 18.139], [-1.08, 2.577, 18.141], [-1.08, 2.57, 20.269], [1.093, 6.115, 20.269], [-1.952, 5.406, 20.274], [0.221, 8.951, 20.272], [-2.814, 8.24, 20.271], [-5.859, 7.533, 20.271], [-4.987, 4.695, 20.272], [-3.685, 11.079, 20.27], [1.97, 3.279, 20.265], [4.143, 6.822, 20.266], [-3.909, 6.472, 20.275], [-1.736, 10.018, 20.275], [-4.763, 9.302, 20.272], [-6.936, 5.756, 20.273], [3.053, 5.054, 20.268], [0.006, 4.342, 20.271], [0.878, 1.507, 20.268], [2.18, 7.887, 20.269], [-0.867, 7.18, 20.274], [-3.039, 3.633, 20.274], [-3.04, 3.634, 22.377], [-0.866, 7.179, 22.373], [-3.9, 6.466, 22.38], [-1.726, 10.012, 22.374], [-4.769, 9.308, 22.368], [0.884, 1.506, 22.356], [-6.943, 5.763, 22.373], [3.059, 5.052, 22.366], [0.007, 4.344, 22.352], [2.178, 7.888, 22.36], [-5.833, 7.522, 22.406], [-3.663, 11.068, 22.409], [1.969, 3.282, 22.388], [4.14, 6.822, 22.4], [1.091, 6.108, 22.403], [-1.957, 5.407, 22.406], [-1.078, 2.579, 22.4], [0.214, 8.956, 22.412], [-2.835, 8.248, 22.403], [-5.004, 4.708, 22.41]]}, "structure_relaxed_in_r2scan": {"lattice_angstrom": [[4.346, 7.089, 0.0], [-8.692, 7.089, 0.0], [2.039, -3.609, 40.451]], "species": ["Ti", "N", "N", "Ti", "N", "N", "N", "N", "N", "Ti", "N", "N", "Ti", "Ti", "Ti", "N", "Ti", "Ti", "Ti", "Ti", "Ti", "Ti", "Ti", "Ti", "Ti", "Ti", "N", "Ti", "N", "N", "N", "N", "Ti", "N", "N", "N", "N", "Ti", "Ti", "Se", "Se", "Se", "Se", "Se", "Cd", "Se", "Cd", "Cd", "Cd", "Cd", "Cd", "Cd", "Se", "Se", "Se", "Cd", "Se", "Cd", "Se", "Cd", "Se", "Cd", "Se", "Cd", "Se", "Cd", "Se", "Cd", "Se", "Cd", "Se", "Cd", "Se", "Cd", "Se", "Cd", "Se", "Cd", "Se", "Cd", "Se", "Cd", "Se", "Cd", "Se", "Cd", "Se", "Cd", "Se", "Cd", "Se", "Cd", "Se", "Cd", "Se", "Cd", "Se", "Cd", "Se", "Cd", "Se", "Cd", "Se", "Se", "Se", "Se", "Cd", "Cd", "Cd", "Cd", "Cd", "Cd", "Se", "Se", "Cd", "Se", "Se", "Se", "Se", "Ti", "N", "N", "N", "N", "Ti", "N", "N", "N", "N", "N", "Ti", "Ti", "Ti", "Ti", "Ti", "Ti", "Ti", "Ti", "Ti", "Ti", "Ti", "Ti", "Ti", "Ti", "Ti", "Ti", "N", "N", "N", "N", "N", "N", "N", "N", "N", "Ti", "N", "Ti", "N", "N", "N", "N", "N", "N", "N", "N", "N", "N", "Ti", "Ti", "Ti", "Ti", "Ti", "Ti", "Ti", "Ti", "Ti", "Ti", "N", "N", "N", "N", "N", "N", "N", "N", "N", "N", "Ti", "Ti", "Ti", "Ti", "Ti", "Ti", "Ti", "Ti", "Ti", "Ti", "N", "N", "N", "N", "N", "N", "N", "N", "N", "N", "Ti", "Ti", "Ti", "Ti", "Ti", "Ti", "Ti", "Ti", "Ti", "Ti"], "cartesian_positions_angstrom": [[-4.208, 4.408, -16.08], [-0.07, 6.886, -15.968], [-3.994, 9.007, -15.937], [-2.036, 7.946, -16.006], [-0.949, 9.73, -15.929], [-2.24, 3.334, -15.943], [0.8, 4.052, -15.938], [-3.129, 6.169, -15.925], [2.973, 7.59, -15.931], [-1.17, 5.091, -16.004], [-4.859, 11.842, -15.929], [-6.178, 5.47, -15.921], [1.922, 5.793, -15.983], [-3.775, 13.626, -15.981], [1.015, 8.681, -15.982], [-7.034, 8.312, -15.906], [-2.926, 10.81, -15.972], [-0.26, 2.27, -15.977], [-5.959, 10.079, -15.976], [-5.112, 7.23, -15.966], [-0.046, 6.865, -14.007], [-4.019, 9.006, -13.958], [-1.012, 9.642, -13.93], [-2.126, 3.279, -13.93], [-3.035, 6.246, -13.908], [2.949, 7.569, -13.906], [-1.198, 5.131, -13.951], [-6.315, 5.546, -13.904], [-2.024, 7.946, -13.902], [-3.754, 13.627, -13.9], [1.878, 5.835, -13.882], [1.013, 8.648, -13.891], [0.769, 4.097, -13.863], [-2.88, 10.766, -13.881], [-5.056, 7.208, -13.894], [-5.939, 10.071, -13.854], [-0.316, 2.286, -13.852], [-7.028, 8.34, -13.792], [-4.844, 11.806, -13.799], [-4.124, 4.33, -12.33], [0.176, 4.607, -11.293], [-4.416, 11.989, -11.255], [-6.543, 8.009, -11.05], [2.453, 7.985, -10.784], [0.034, 7.211, -10.691], [-2.453, 7.772, -10.66], [-2.048, 3.471, -10.444], [-6.348, 10.46, -10.337], [-2.689, 10.322, -10.368], [-6.597, 7.1, -8.578], [2.343, 7.062, -8.217], [-2.313, 7.101, -8.063], [-2.114, 11.525, -8.108], [-2.23, 4.426, -8.025], [2.198, 4.438, -7.916], [-0.023, 10.514, -6.84], [0.025, 7.874, -6.987], [-4.274, 10.59, -6.855], [-4.515, 7.942, -6.936], [-0.023, 3.503, -6.869], [0.103, 0.858, -6.938], [0.0, 7.088, -4.391], [0.0, 4.424, -4.391], [-4.346, 7.088, -4.391], [-4.346, 4.424, -4.391], [-4.346, 14.177, -4.391], [-4.346, 11.513, -4.391], [-2.173, 3.544, -3.136], [2.173, 7.968, -3.136], [-2.173, 10.633, -3.136], [-2.173, 7.968, -3.136], [-6.519, 10.633, -3.136], [-6.519, 7.968, -3.136], [2.173, 7.088, -0.627], [2.173, 4.424, -0.627], [-2.173, 7.088, -0.627], [-2.173, 4.424, -0.627], [-6.519, 7.088, -0.627], [-2.173, 11.513, -0.627], [0.0, 3.544, 0.627], [0.0, 0.879, 0.627], [0.0, 10.633, 0.627], [0.0, 7.968, 0.627], [-4.346, 10.633, 0.627], [-4.346, 7.968, 0.627], [-4.346, 14.177, 3.136], [-4.346, 11.513, 3.136], [0.0, 7.088, 3.136], [0.0, 4.424, 3.136], [-4.346, 7.088, 3.136], [-4.346, 4.424, 3.136], [-6.519, 10.633, 4.391], [-6.519, 7.968, 4.391], [-2.173, 3.544, 4.391], [2.173, 7.968, 4.391], [-2.173, 10.633, 4.391], [-2.173, 7.968, 4.391], [-6.598, 7.013, 6.853], [-2.186, 11.442, 6.981], [2.168, 7.012, 6.866], [2.122, 4.373, 6.929], [-2.096, 7.026, 6.856], [-2.076, 4.374, 6.941], [-4.351, 7.953, 7.871], [-0.047, 0.885, 8.094], [0.044, 7.976, 8.124], [-4.255, 3.581, 8.201], [-4.439, 10.592, 8.23], [0.044, 3.564, 8.462], [-4.44, 6.877, 10.265], [-0.317, 6.669, 10.366], [-8.372, 6.834, 10.411], [-4.096, 4.337, 10.8], [-4.583, 11.433, 10.825], [-2.158, 10.641, 10.866], [0.092, 4.258, 10.961], [-2.317, 8.07, 11.334], [-6.39, 8.137, 11.415], [2.211, 7.858, 12.463], [-5.869, 7.56, 13.9], [-3.905, 6.459, 13.935], [-6.972, 5.759, 13.943], [-1.704, 10.016, 13.94], [-3.044, 3.624, 13.968], [-2.804, 8.198, 13.936], [3.062, 5.043, 13.971], [-4.765, 9.313, 13.964], [-0.839, 7.151, 13.985], [0.834, 1.525, 14.017], [0.002, 4.34, 14.014], [1.02, 6.023, 13.991], [0.096, 9.005, 13.992], [-1.006, 2.653, 13.981], [-4.428, 13.86, 14.001], [-4.956, 4.719, 14.005], [-3.742, 11.063, 14.01], [1.991, 3.259, 14.026], [-1.975, 5.404, 14.048], [-3.045, 3.612, 16.062], [3.048, 5.067, 16.062], [-3.919, 6.488, 16.06], [-1.741, 10.002, 16.052], [-6.933, 5.769, 16.063], [-0.861, 7.187, 16.068], [-4.765, 9.278, 16.066], [0.88, 1.49, 16.075], [0.216, 8.947, 16.008], [1.098, 6.119, 16.008], [-5.858, 7.531, 16.013], [-1.087, 2.558, 16.005], [4.141, 6.82, 16.015], [-4.995, 4.7, 16.017], [-2.819, 8.236, 16.022], [-3.685, 11.069, 16.016], [1.966, 3.279, 16.02], [0.008, 4.335, 16.088], [-1.954, 5.399, 16.027], [2.18, 7.884, 16.164], [0.882, 1.503, 18.183], [3.05, 5.046, 18.176], [0.005, 4.34, 18.188], [2.177, 7.884, 18.168], [-0.872, 7.175, 18.182], [-3.906, 6.465, 18.176], [-3.04, 3.632, 18.177], [-1.732, 10.012, 18.171], [-4.775, 9.303, 18.176], [-6.946, 5.757, 18.173], [-1.959, 5.404, 18.125], [0.218, 8.944, 18.117], [-2.828, 8.235, 18.139], [-4.981, 4.696, 18.135], [-3.696, 11.072, 18.135], [1.969, 3.274, 18.127], [-5.851, 7.534, 18.143], [4.137, 6.824, 18.12], [1.087, 6.106, 18.142], [-1.082, 2.574, 18.144], [-1.082, 2.574, 20.266], [1.087, 6.107, 20.267], [-1.952, 5.404, 20.27], [0.219, 8.947, 20.269], [-2.816, 8.235, 20.26], [-5.862, 7.532, 20.27], [-4.992, 4.692, 20.258], [-3.688, 11.076, 20.267], [1.962, 3.277, 20.266], [4.135, 6.821, 20.266], [-3.914, 6.469, 20.278], [-1.755, 10.019, 20.278], [-4.759, 9.295, 20.264], [-6.924, 5.748, 20.265], [3.054, 5.058, 20.264], [0.001, 4.342, 20.268], [0.856, 1.505, 20.263], [2.176, 7.884, 20.272], [-0.853, 7.178, 20.266], [-3.046, 3.621, 20.269], [-3.042, 3.631, 22.362], [-0.872, 7.175, 22.356], [-3.905, 6.464, 22.367], [-1.732, 10.012, 22.364], [-4.773, 9.304, 22.356], [0.882, 1.503, 22.342], [-6.945, 5.756, 22.362], [3.053, 5.045, 22.354], [0.001, 4.341, 22.35], [2.175, 7.884, 22.364], [-5.843, 7.53, 22.4], [-3.692, 11.071, 22.4], [1.966, 3.276, 22.403], [4.132, 6.826, 22.41], [1.093, 6.108, 22.396], [-1.964, 5.406, 22.417], [-1.085, 2.572, 22.388], [0.218, 8.942, 22.421], [-2.831, 8.234, 22.381], [-4.978, 4.695, 22.379]]}}], "notes_on_the_results": {"notes": ["in cell 2 the two interfaces together are rich in the semiconductor's anions, as the search could choose among a face's endings and add atoms; a real contact with fewer to draw on could have another barrier", "at electron barriers under 0.16 eV the Fermi level is inside r²SCAN's own conduction band, whose electrons may hold the barrier up", "the search could add or remove atoms at the chemical potentials given, as if from a reservoir, and the interface energy includes what that gained; had the two crystals been their only source, with pure elements left over, the same cells would give 1.97 J/m², or less if those elements reacted in turn", "the calculated gap is 0.2 to 0.4 eV narrower than the measured one"]}, "run_times": ["structure search with the learned potential PET-MAD, 3 runs (210 to 219 atoms): 929 to 1,392 s each on 16 vCPUs (AMD EPYC).", "r²SCAN relaxation in our DFT code (219 atoms): 262 s on 60 vCPUs (Intel Xeon).", "r²SCAN single point in our DFT code (219 atoms): 352 s on 60 vCPUs (AMD EPYC).", "r²SCAN relaxation in our DFT code (218 atoms): 408 s on 16 vCPUs (Intel Xeon).", "r²SCAN single point in our DFT code (218 atoms): 162 s on 60 vCPUs (Intel Xeon)."]}